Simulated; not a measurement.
{"film": "amorphous In–Ga oxide (In:Ga = 2:1)", "defect": "an oxygen vacancy", "method": "Plane-wave PAW DFT in VASP 6.6.1, with the potentials In_d, Ga_d_GW, Zn, O and H, at 450 eV, in a periodic amorphous cell of about 72 metal atoms, made self-consistent at the one k-point (¼, ¼, ¼). Each run begins with a rough one in PBEsol, which in a charged cell gives a BRMIX warning, as it starts from neutral atoms. Every run is a single point at a structure that r²SCAN relaxed in our DFT code, in a cell that a learned potential had quenched. A defect's structure is a minimum from a search about one site. It needn't be the lowest there, nor its charge the stable one. The cell has one defect for about 100 O, and a uniform background cancels any charge. Its O are matched to the perfect film's by the least movement, which also names any vacant site, and a distance from the defect is from the nearest of that site and its H. r²SCAN and LAK are meta-GGAs, and HSE06 is a screened hybrid. A quadrupole coupling, as NMR sees it, is C_Q = eQV_zz/h, where V_zz is the largest principal value in size of the electric field gradient at the nucleus, with the atoms at rest and no spin. η is that tensor's asymmetry, from 0 to 1, and near 1 the sign of C_Q means little. Q is 2.85783 for ²H, −25.58 for ¹⁷O, 772 for ¹¹⁵In, 107 for ⁷¹Ga and 122 for ⁶⁷Zn, in mb (Pyykkö, Mol. Phys. 116, 1328, 2018), the last good to 8%. The cores are frozen, so their polarisation is left out. The atoms described are any H, any hydroxyl's O, the nearest metal to any H on metal and, where electrons are trapped, the nearby metal or pair of metals whose spheres gain most s electrons in r²SCAN. Beside an H, those must also match the metals that hold the electrons in our DFT code. If that leaves no O or no metal, the most changed one is added, which is that within 4 Å whose 1s level the defect moves most, up or down. In, Ga and Zn count as bonded to O within 2.65, 2.35 and 2.5 Å, and to H within 2.45, 2.2 and 2.25, and H to O within 1.3.", "film's_making": "The film is modelled by 8 cubic, periodic and stoichiometric cells of 180 atoms, with no surface and no hydrogen of their own. A learned potential cooled each from a melt, at 10 K/ps from 1,900 to 700 K, at no pressure. r²SCAN relaxed the cells to zero pressure, though a cube keeps a shear stress of about 1 GPa, and aged them: it put a vacancy (neutral, and +2) or a proton at each O, or a hydride beside each metal atom, relaxed, undid that and relaxed again, and kept any form that was over 0.04 eV lower with no O–O or metal–metal bond. A wider search can still find lower ones. A sputtered or ALD film isn't made so, and its structure may differ.", "known_errors": "Against PySCF's r²SCAN with all electrons in 11 small molecules, the gradients at In, Ga and Zn were on average 10 to 12% too small with the usual potentials, and 2 to 4% with semicore ones, which free the next s and p shells. With either they were about 4% too small at O, and 3% too large at H. In four cells of amorphous InGaZnO₄, semicore potentials raised In's by 10%, Ga's by 9% and Zn's by 4%. No value here is corrected for that. In five defects' cells with the usual potentials, a cutoff of 600 eV or four k-points moved an element's in r²SCAN by under 1% on average. No larger cell was tried, and no second code has repeated a film.", "lab_check": "Against seven measured couplings of Zn, Ga and O in crystalline oxides and hydroxides, r²SCAN's median miss was 20%, which misses our bar of 15%, LAK's 20% and HSE06's 18%. r²SCAN's were 20 to 26% too small at three Ga, 43% at the one Zn, and up to 17% too large at three O. With semicore potentials, which we tried afterwards, its median miss was 18%. We found none at In or H, or in a film.", "series": "Quadrupole couplings: oxygen vacancies in amorphous In–Ga oxide (In:Ga = 2:1)", "cell": {"name": "cell 4, site 168", "atoms_with_no_defect": "In48 Ga24 O108", "side_Å": 13.19, "film's_density_g/cm³": 6.44}, "charge": "0", "metals_about_the_vacant_site_in_the_perfect_film": "InGa2", "atoms_within_4_Å_of_the_defect_or_described_below,_by_their_numbers_in_this_cell,_xyz_in_Å": "the vacant site: 0.00 0.00 0.00; In 34: 0.93 -0.80 -1.25; Ga 69: 1.27 -0.24 1.32; O 145: -0.25 -1.53 1.92; Ga 71: -1.98 -0.92 1.60; O 115: -0.77 -0.48 -2.60; O 170: 2.14 1.42 1.18; O 87: -2.08 0.86 1.85; O 72: 0.00 -2.86 -0.85; Ga 55: -2.22 0.54 -1.94; O 116: 0.08 3.19 -0.01; O 91: -3.21 0.12 -0.43; O 146: 3.08 -0.36 -0.93; O 176: 2.54 -1.87 1.09; O 150: -1.86 2.28 -2.04; In 42: 0.15 2.97 -2.05; O 126: -2.71 -2.33 0.65; O 147: 1.91 0.06 -3.09; O 168: 1.91 -0.22 3.12; In 21: 1.06 -3.43 1.03; O 125: 2.29 2.64 -1.68; Ga 64: -1.74 -3.58 -0.34", "about_this_form": ["This form is a minimum in r²SCAN, but not in HSE06. Relaxing it in HSE06 in our DFT code led to another structure, with a move of 0.8 Å and a formation energy about 0.1 eV lower. All values here, HSE06's included, are at r²SCAN's structure.", "In r²SCAN this form's highest filled level lies over the conduction edge or within 0.3 eV of it, so in a larger cell the band may take its electrons."], "nuclei": [{"nucleus": "¹⁷O of atom 145", "is": "the most changed O within 4 Å", "neighbours_(and_how_many_O_each_metal_has)": "Ga at 1.86 Å (4 O), Ga at 2.08 Å (4 O), In at 2.13 Å (5 O), In at 2.47 Å (6 O)", "from_the_defect_Å": 2.46, "in_the_perfect_film": "Ga at 1.94 Å (5 O), Ga at 2.07 Å (5 O), In at 2.08 Å (5 O), In at 2.36 Å (6 O)", "moved_from_there_Å": 0.08, "in_the_perfect_film_in_r²SCAN": {"C_Q_MHz": 2.67, "η": 0.92}, "C_Q_MHz": {"r²SCAN": 3.95, "LAK": 3.66, "HSE06": 4.09}, "η": {"r²SCAN": 0.43, "LAK": 0.4, "HSE06": 0.38}}, {"nucleus": "¹¹⁵In of atom 34", "is": "a metal with a share of the trapped electrons", "neighbours": "O at 2.19, 2.22, 2.26, 2.29 and 2.64 Å; nearest metal Ga at 2.66 Å", "from_the_defect_Å": 1.75, "in_the_perfect_film": "O at 2.10, 2.15, 2.17, 2.21, 2.22 and 2.26 Å; nearest metal Ga at 3.03 Å", "moved_from_there_Å": 0.35, "s_electrons_gained_in_r²SCAN": 0.16, "in_the_perfect_film_in_r²SCAN": {"C_Q_MHz": -160, "η": 0.73}, "C_Q_MHz": {"r²SCAN": 283, "LAK": 284, "HSE06": 299}, "η": {"r²SCAN": 0.42, "LAK": 0.49, "HSE06": 0.46}}, {"nucleus": "⁷¹Ga of atom 69", "is": "a metal with a share of the trapped electrons", "neighbours": "O at 1.89, 1.91, 2.08 and 2.08 Å; nearest metal In at 2.66 Å", "from_the_defect_Å": 1.85, "in_the_perfect_film": "O at 1.87, 1.88, 1.91, 2.03 and 2.07 Å; nearest metal Ga at 2.90 Å", "moved_from_there_Å": 0.11, "s_electrons_gained_in_r²SCAN": 0.08, "in_the_perfect_film_in_r²SCAN": {"C_Q_MHz": 29.7, "η": 0.42}, "C_Q_MHz": {"r²SCAN": 29.7, "LAK": 30.7, "HSE06": 31.0}, "η": {"r²SCAN": 0.42, "LAK": 0.48, "HSE06": 0.44}}], "other_atoms_within_4_Å": {"columns": "the atom (and its neighbours), its distance from the defect in Å, C_Q in MHz in the perfect film in r²SCAN, the same here in r²SCAN, LAK and HSE06, and η here in r²SCAN", "rows": ["Ga 71 (4 O, was 5 O) 2.71 12.8 -30.9 -31.1 -32.0 0.81", "O 115 (In3Ga) 2.75 -2.75 -2.44 -2.41 -2.50 0.89", "O 170 (In2Ga) 2.83 5.04 5.36 4.82 5.61 0.40", "O 87 (In2Ga) 2.91 5.51 -4.64 -4.39 -4.81 0.85", "O 72 (In3Ga) 2.98 2.72 -2.28 -2.22 2.39 0.96", "Ga 55 (4 O) 3.00 23.9 24.7 24.8 25.6 0.51", "O 116 (In2Ga) 3.19 5.27 4.81 4.44 5.07 0.90", "O 91 (In2Ga, was In2Ga2) 3.24 -2.62 3.85 3.61 4.08 0.76", "O 146 (InGa2) 3.24 5.87 5.54 5.23 5.58 0.65", "O 176 (In2Ga2) 3.34 1.09 -1.16 -1.09 -1.26 0.69", "O 150 (In2Ga) 3.58 5.03 4.97 4.60 5.21 0.90", "In 42 (5 O) 3.61 -324 -322 -321 -339 0.89", "O 126 (InGa3) 3.63 5.10 4.08 3.95 4.15 0.56", "O 147 (In2Ga2) 3.64 1.46 1.54 1.47 1.56 0.28", "O 168 (In3Ga) 3.67 -2.58 -2.50 -2.33 -2.62 0.61", "In 21 (6 O) 3.73 -104 -121 -122 -129 0.33", "O 125 (In2Ga2) 3.88 1.71 1.64 1.65 1.65 0.60", "Ga 64 (5 O) 4.00 10.0 12.3 12.5 12.6 0.33"]}, "run_times": ["r²SCAN ground state, with core levels and field gradients, in VASP, 2 runs (179 to 180 atoms): 697 to 1,107 s each on 16 vCPUs (AMD EPYC, Intel Xeon).", "LAK ground state, with core levels and field gradients, in VASP (179 atoms): 1,147 s on 16 vCPUs (AMD EPYC).", "HSE06 ground state, with core levels and field gradients, in VASP (179 atoms): 3,185 s on 16 vCPUs (AMD EPYC)."]}